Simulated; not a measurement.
{"formula": "Mo3NiRh4", "space_group": "I4/mmm", "property": "orbital make-up of the electronic states", "method": {"name": "r²SCAN, with Löwdin's projections of the states", "program": "our DFT code", "known_error": "In our tests on 61 crystals, our DFT code and VASP agreed within 0.05 eV on a centre and 1 point on a share nine times in ten, but another choice of orbitals often changes a share by 10 to 60% of itself, and typically moves a centre by 0.1 eV, or by 0.3 for an early metal's d and 0.7 for a metal's p."}, "notes": ["Our DFT code projects the states on free atoms' orbitals, made orthogonal by Löwdin's method, and our own script averages over energy, so counts and shares are approximate.", "A shell's centre is the mean energy of the middle 80% of its filled states, over all its element's atoms, and its marks are the means around their 10% and 90% points. Its count includes its share of the bonds, so a formally empty shell has one too.", "Energies are from the Fermi level, and states are counted down to −12 eV, or −17 for Mo 4d. A shell may have gaps between its marks, so its centre is a mean and needn't be a level. Weight in a distant band can pull a mark far out, and the centre too.", "Densities of states are of both spins, and are converged to about 5%, except beside narrow peaks and in dips. Those at the Fermi level are averaged over about 0.1 eV, so beside a steep edge they take in its tail.", "The rest of the states lies in shells that aren't named, such as most elements' outer s, or in no orbital, as between the atoms. Most metals' empty p shells aren't projected on, so their neighbours' counts and shares take in part of that weight."], "structure": {"cell": {"a": 3.832, "c": 15.154}, "sites": [["Mo", "2a", 0, 0, 0], ["Mo", "4e", 0, 0, 0.2538], ["Ni", "2b", 0, 0, 0.5], ["Rh", "8g", 0, 0.5, 0.1206]], "relaxed_in": "r²SCAN", "starting_structure": "a calculated one from the Alexandria database"}, "values": {"filled_shells": {"Mo 4d": {"electrons_per_atom": 5.1, "centre_eV": -3.0, "lower_mark_eV": -5.4, "upper_mark_eV": -0.6}, "Ni 3d": {"electrons_per_atom": 8.8, "centre_eV": -1.83, "lower_mark_eV": -3.9, "upper_mark_eV": -0.5}, "Rh 4d": {"electrons_per_atom": 8.2, "centre_eV": -3.26, "lower_mark_eV": -5.3, "upper_mark_eV": -1.0}}, "states_at_the_fermi_level_per_eV_per_atom": 0.71, "mean_states_per_eV_per_atom_in_ranges_from_the_fermi_level": {"−1.5 to 0 eV": 1.15, "−0.3 to 0 eV": 0.91, "0 to 0.3 eV": 0.84, "0 to 1.5 eV": 0.9}, "shares_at_the_fermi_level_percent": {"Mo 4d": 39, "Rh 4d": 35, "Ni 3d": 18, "the rest": 8}, "states_at_the_fermi_level_per_eV_per_atom_of_its_element": {"Mo 4d": 0.74, "Ni 3d": 1.01, "Rh 4d": 0.51}}, "ground_state": {"method": "r²SCAN", "program": "our DFT code", "energy_above_hull_meV_per_atom": 45, "magnetic_order": "none"}, "notes_on_the_results": {"notes": ["Within 1.5 eV of the Fermi level the density of states, per eV and atom and averaged over about 0.1 eV, is highest (1.67) at −1.35 eV. Within 1.5 eV of the Fermi level it is lowest (0.57) at +0.55 eV."]}, "run_times": {"this_property": ["Our DFT code, r²SCAN single point with density of states (8 atoms, 10×10×10 k-mesh, 18×18×18 k-mesh for the density of states): 62 s on 16 vCPUs (Intel Xeon)."]}}